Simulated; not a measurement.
{"formula": "Sr3Se2S", "space_group": "P-3m1", "property": "relaxed structure and formation energy", "method": {"name": "r²SCAN+rVV10", "program": "dft", "known_error": "On compounds with a large volume per atom in our tests, it missed measured formation enthalpies by 0.06 eV per atom and volumes by 1.7% on average. Its competing phases and elements may have used any of our builds. Put on one zero, their energies agreed within 0.13 meV per atom in nine of ten, but about one magnetic run in fifty ended in another state."}, "notes": ["A learned potential took the relaxation's first steps, and DFT finished it. No distortion of lower symmetry was looked for, except any that an order of spins or orbitals brings, so the crystal may be unstable against one.", "The hull is built from a list of measured and predicted phases of these elements, in the same method. Most of those were relaxed by a learned potential and then loosely by DFT, which in a few left the potential's cell as it was.", "A label such as Sr1 counts that element's sites, in the structure's order.", "The formation energy is relative to fcc Sr (ferromagnetic in r²SCAN+rVV10, unlike the real metal; the moments lower that metal by about 8 meV per Sr atom), trigonal Se and orthorhombic S₈.", "Our list of phases has no other structure of this formula, so none was compared.", "The gap in r²SCAN+rVV10 is typically 20 to 30% too narrow, by our tests."], "values": {"formation_energy_eV_per_atom": -2.417, "energy_above_hull_meV_per_atom": 5, "cohesive_energy_eV_per_atom": 4.8, "band_gap_eV": 2.61, "gap_is_direct": false, "least_direct_gap_eV": 3.16, "density_g_per_cm3": 4.28, "volume_Å3_per_atom": 29.3, "magnetic_order": "none", "dimensions_of_bonding": 3, "is_polar": false, "nearest_neighbours_Å": {"Sr–S": 3.04, "Sr–Se": 3.11}, "neighbours": {"Sr1": "6 Se at 3.11 Å [SrSe₆ octahedron]", "Sr2": "3 S at 3.04 Å and 3 Se at 3.11 Å [SrS₃Se₃ octahedron]", "Se": "6 Sr at 3.11 Å", "S": "6 Sr at 3.04 Å"}, "lowest_mixture_of_other_formulas": [{"formula": "SrSe", "space_group": "Fm-3m", "share_of_atoms": 0.667, "formation_energy_eV_per_atom": -2.388, "structure_is_from": "the Materials Project"}, {"formula": "SrS", "space_group": "Fm-3m", "share_of_atoms": 0.333, "formation_energy_eV_per_atom": -2.489, "structure_is_from": "the Materials Project"}], "energy_above_that_mixture_meV_per_atom": 5}, "structure": {"cell": {"a": 4.359, "c": 10.686}, "sites": [["Sr", "1a", 0, 0, 0], ["Sr", "2d", "1/3", "2/3", 0.3406], ["Se", "2d", "1/3", "2/3", 0.8297], ["S", "1b", 0, 0, 0.5]], "relaxed_in": "r²SCAN+rVV10", "before_relaxation": {"source": "a calculated one from the Open Quantum Materials Database", "space_group": "P-3m1", "cell": {"a": 4.392, "c": 10.768}, "sites": [["Sr", "1a", 0, 0, 0], ["Sr", "2d", "1/3", "2/3", 0.3411], ["Se", "2d", "1/3", "2/3", 0.8294], ["S", "1b", 0, 0, 0.5]]}}, "notes_on_the_results": {"notes": ["Through its 6 Se, Sr1 shares edges with 12 Sr, and corners with 6 Sr (Sr–Se–Sr 180°). Through its 3 Se and 3 S, Sr2 shares edges with 12 Sr, and corners with 6 Sr (Sr–S/Se–Sr 180°).", "The relaxed crystal is itself among the listed phases, one from OQMD.", "No moments survive from a start with parallel spins.", "The band gap is indirect, from Γ to M. The least direct gap lies at M."]}, "run_times": {"relaxation_and_ground_state": ["The learned potential PET-MAD, first guess at the structure, which DFT may not use (6 atoms): 16 s on 4 vCPUs (AMD EPYC).", "r²SCAN+rVV10 single point, 2 runs (6 atoms): 7 s (81 k-points, spin-polarised) and 10 s (243 k-points) on 4 vCPUs (AMD EPYC).", "r²SCAN+rVV10 relaxation (6 atoms, 81 k-points, 5 steps): 13 s on 4 vCPUs (AMD EPYC).", "r²SCAN+rVV10 single point with band energies, 2 runs (6 atoms, 81 k-points): 7 s (bands at 11 k-points) and 9 s (bands at 58 k-points) on 4 vCPUs (AMD EPYC).", "Together these used 4.1 vCPU-minutes."]}}